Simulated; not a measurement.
{"formula": "Ca3V2Cu2P4", "space_group": "P-3m1", "property": "Bader charges", "method": {"name": "r²SCAN, with Bader's analysis of the density", "program": "our DFT code", "known_error": "In our tests on over 100 crystals, our DFT code's and VASP's mean charges of an element differed by 0.01 e in the median, and by about 0.3 e at most, in perchlorates, where our DFT code's match a calculation with all the electrons."}, "notes": ["Sites are numbered by element in the order of the structure's list, and are given only where an element's atoms differ by 0.05 e or more.", "A Bader charge is not an oxidation state: in a salt it's usually smaller, and in an alloy it also counts how the atoms share the space.", "Our own script averages the atoms' charges, and gives any maximum of the density on a bond between two like atoms of a non-metal or metalloid to those atoms.", "Electrons between the atoms, as in an electride, count as an atom's unless the density has a maximum there."], "caution": "The crystal's structure or ground state is in some doubt; see the notes after the results.", "values": {"mean_charges_e": {"Ca": 1.42, "V": 1.03, "Cu": -0.1, "P": -1.53}, "charges_of_unlike_sites_e": {"P1": -1.31, "P2": -1.75}, "mean_basin_volumes_Å3": {"Ca": 13.2, "V": 12.6, "Cu": 15.9, "P": 26.5}}, "structure": {"cell": {"a": 3.944, "c": 15.04}, "sites": [["Ca", "1a", 0, 0, 0], ["Ca", "2c", 0, 0, 0.2679], ["V", "2d", "1/3", "2/3", 0.4477], ["Cu", "2d", "1/3", "2/3", 0.8653], ["P", "2d", "1/3", "2/3", 0.1328], ["P", "2d", "1/3", "2/3", 0.6096]], "relaxed_in": "r²SCAN", "starting_structure": "a calculated one from the Open Quantum Materials Database"}, "ground_state": {"method": "r²SCAN", "program": "our DFT code", "energy_above_hull_meV_per_atom": 54, "magnetic_order": "antiferromagnetic"}, "notes_on_the_results": {"notes": ["The remaining notes are on the crystal's structure and ground state.", "Only some starts reach its moments, and DFT often gives such a metal moments that the real one lacks, so this one's may not be real."]}, "run_times": {"this_property": ["Our DFT code, r²SCAN single point with Bader charges (22 atoms, 338 k-points, spin-polarised): 1.9 min on 16 vCPUs (Intel Xeon)."]}}